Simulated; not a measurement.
{"formula": "MgAl2Ge2", "space_group": "P-3m1", "property": "orbital make-up of the electronic states", "method": {"name": "r²SCAN, with Löwdin's projections of the states", "program": "our DFT code", "known_error": "In our tests on 61 crystals, our DFT code and VASP agreed within 0.05 eV on a centre and 1 point on a share nine times in ten, but another choice of orbitals often changes a share by 10 to 60% of itself, and typically moves a centre by 0.1 eV, or by 0.3 for an early metal's d and 0.7 for a metal's p."}, "notes": ["Our DFT code projects the states on free atoms' orbitals, made orthogonal by Löwdin's method, and our own script averages over energy, so counts and shares are approximate.", "A shell's centre is the mean energy of the middle 80% of its filled states, over all its element's atoms, and its marks are the means around their 10% and 90% points. Its count includes its share of the bonds, so a formally empty shell has one too.", "Energies are from the Fermi level, and states are counted down to −17 eV. A shell may have gaps between its marks, so its centre is a mean and needn't be a level. Weight in a distant band can pull a mark far out, and the centre too.", "Densities of states are of both spins, and are converged to about 5%, except beside narrow peaks and in dips. Those at the Fermi level are averaged over about 0.1 eV, so beside a steep edge they take in its tail.", "The rest of the states lies in shells that aren't named, such as most elements' outer s, or in no orbital, as between the atoms. Most metals' empty p shells aren't projected on, so their neighbours' counts and shares take in part of that weight."], "values": {"filled_shells": {"Al 3p": {"electrons_per_atom": 1.9, "centre_eV": -5.29, "lower_mark_eV": -10.3, "upper_mark_eV": -1.8}, "Ge 4s": {"electrons_per_atom": 1.4, "centre_eV": -9.0, "lower_mark_eV": -11.2, "upper_mark_eV": -3.9}, "Ge 4p": {"electrons_per_atom": 3.6, "centre_eV": -3.29, "lower_mark_eV": -6.2, "upper_mark_eV": -1.1}}, "states_at_the_fermi_level_per_eV_per_atom": 0.091, "mean_states_per_eV_per_atom_in_ranges_from_the_fermi_level": {"−1.5 to 0 eV": 0.2, "−0.3 to 0 eV": 0.083, "0 to 0.3 eV": 0.092, "0 to 1.5 eV": 0.28}, "shares_at_the_fermi_level_percent": {"Ge 4p": 52, "Al 3p": 16, "Ge 4s": 4, "the rest": 27}, "states_at_the_fermi_level_per_eV_per_atom_of_its_element": {"Al 3p": 0.037, "Ge 4s": 0.009, "Ge 4p": 0.12}}, "structure": {"cell": {"a": 4.094, "c": 6.77}, "sites": [["Mg", "1a", 0, 0, 0], ["Al", "2d", "1/3", "2/3", 0.368], ["Ge", "2d", "1/3", "2/3", 0.7571]], "relaxed_in": "r²SCAN", "starting_structure": "a calculated one from the Materials Project"}, "ground_state": {"method": "r²SCAN", "program": "our DFT code", "energy_above_hull_meV_per_atom": 0, "magnetic_order": "none"}, "notes_on_the_results": {"notes": ["Within 1.5 eV of the Fermi level the density of states, per eV and atom and averaged over about 0.1 eV, is highest (0.53) at the lower end of that range. Within 1.5 eV of the Fermi level it is lowest (0.066) at +0.05 eV."]}, "run_times": {"this_property": ["Our DFT code, r²SCAN single point with density of states (5 atoms, 600 k-points, 3,610-point k-mesh for the density of states): 16 s on 4 vCPUs (AMD EPYC)."]}}